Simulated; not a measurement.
{"property": "formation energy and charge levels of a defect in a 2D semiconductor or insulator", "host": "monolayer PdSe₂ (pentagonal)", "formula": "PdSe2", "defect": "Ti on a site of Se", "symbol": "Ti_Se", "series": ["Atoms on a site of Se, in monolayer PdSe₂, with what is put in changing", "Monolayers with Ti on the site of an anion, with the host changing"], "method": "Plane-wave PAW DFT in our DFT code, on a free-standing monolayer that repeats only in its plane, with no symmetry and no vibrations. r²SCAN+rVV10 made 127 rough relaxations in a cell of 48 sites at one k-point, from different sites, remade bonds, random moves and net spins, and from the lowest neutral shapes among 120 relaxations in a learned potential. The search had no starts from the learned potential PET-MAD. In 3,051 other cases its starts gave a neutral form over 0.1 eV (4% of a typical gap) below the other first starts' in 1.0%, and such a form of another defect in 2.4%. That test covered only neutral states. r²SCAN+rVV10 relaxed the lowest few at each charge in the main cell of 72 sites at Γ, and HSE06, which has no dispersion here, relaxed the lowest few of those, and each charge's shape at the next. r²SCAN+rVV10 also tried HSE06's lowest. rev-vdW-DF2 relaxed only r²SCAN+rVV10's lowest, or failing that HSE06's. Each of these three functionals has its own lattice, which is held. Forces were brought under 0.025 eV/Å. The charges from −2 to +2 were tried. The screened hybrid is a single point on HSE06's structure. It is r²SCAN with a share of exact exchange that follows the sheet's calculated screening, from 7% at short range to 100% at long range. Spin–orbit coupling is only in the values that name it, which are single points with any moment along the normal. Each listed charge's lowest state in the main cell was tested by our DFT code's search for lower electronic states. A charged cell is corrected to a lone defect by our own form of the dielectric-slab correction (after Komsa and others, Phys. Rev. X 4, 031044), with r²SCAN+rVV10's static polarisabilities and the far atoms' potentials. The large cell has 180 sites.", "lab_check_and_known_error": "This kind missed its lab check for levels, sites and ionisation energies, and passed it for the type of doping. The levels were measured by tunnelling in Mo and W dichalcogenides on substrates, while these sheets are free, and are themselves uncertain by 0.1 to 0.35 eV. With spin–orbit shifts added, HSE06's one-electron levels missed 21 measured depths by 0.30 eV on average (14% of the gap, against a mark of 10%), mostly by being shallower, and ordered 87% of clearly different pairs rightly. Its charge transition levels missed 12 by 0.29 eV (15%), the screened hybrid's by 0.27 (14%), and both ordered only 55% rightly. HSE06 had the measured type of doping in 24 of 26 cases, and the site, shape or spin in 10 of 14, some of them measured on thicker crystals, and two hosts' ionisation energies missed by 3% on average. Before doubtful measurements were set aside those were 25 of 29, 10 of 15 and, for three hosts, 6%. No formation energy was checked against a measurement. In r²SCAN+rVV10, and mostly in Mo and W dichalcogenides, a cell about twice as large moved formation energies and levels by 0.02 eV on average (under 1% of the mean energy or gap), though a shallow carrier's can move by 0.2. In that functional VASP repeated 49 formation energies to 0.02 eV on average (0.7% of their mean size), and 99 levels to under 0.01 eV (0.3% of the gap). In 59 cases from across this kind, a search with three times the starts found an HSE06 state that was over 0.1 eV lower (4% of a typical gap) at 10 of 195 charges, by up to 0.85 eV, though at none in a Mo or W dichalcogenide.", "definitions": "A defect counts as named while its guests stay near their sites and no other atom leaves its own by most of a bond. Other defects of the same atoms, such as swaps, weren't searched in full. Charge transition levels are thermodynamic, between the lowest shapes and spins found at each charge, and include the weakly screened energy of charging a sheet in vacuum. Of the band gaps, only the screened hybrid's and G₀W₀'s have that energy too, so a level just beyond another method's edge (a negative depth) can be inside a free sheet's gap. The screened hybrid's depths can be a few tenths of an eV too large, as its gap is mostly wider than G₀W₀'s and lacks spin–orbit coupling. A substrate or a dielectric would narrow the gap, and make donors and acceptors shallower. A carrier spreads over the cell if its mean weight on the outer half of the atoms is over 60% of that on all. A charge that is only such a carrier isn't counted, and a method that doesn't hold a charge has no value for its levels. A defect that is positive at mid-gap acts as a donor, and one that is negative as an acceptor, while a neutral one may still be a deep trap. There two charges are given where a level lies within 0.1 eV, and a neutral defect's spread carrier counts as given up. The screening length is 2π times the in-plane polarisability. One-electron levels are Kohn–Sham eigenvalues above that method's valence band, aligned by the far atoms with no charge correction. They're among the ten bands on either side of the last filled one, less those that spread over the cell. Without spin or spin–orbit coupling each holds two electrons. HSE06's solid reservoirs have r²SCAN+rVV10's cells, which are scaled to its own minimum unless they hold layers, chains or molecules. In a limit that is rich in one of the host's elements, the monolayer sets the other's, and no further compound is considered. A method in which the monolayer is unstable against its elements has no such limits. Heights count from the bent sheet, and nearest atoms are in Å from the defect's middle, with z along the normal. Moments are Hirshfeld's. A small v is a vacancy.", "notes": ["HSE06 suits metals poorly, so its formation energies that rest on metallic Pd are less sure, though the levels don't rest on that. In HSE06, r²SCAN+rVV10 and rev-vdW-DF2 that metal has a cohesion of about 3.0, 4.4 and 4.0 eV an atom.", "Ti_Se(+1) bends or strains the whole cell, so its energy depends on the cell's size.", "Ti_Se(-1) bends or strains the whole cell, so its energy depends on the cell's size.", "At the charge +2, HSE06 didn't hold a further hole at the defect.", "In HSE06 the level to the charge -2 lies well inside the conduction band, and isn't listed."], "host_values": {"lattice_constants_Å": {"HSE06": [5.681, 5.846], "r²SCAN+rVV10": [5.642, 5.846], "rev-vdW-DF2": [5.678, 5.882]}, "bonds_in_HSE06_Å": {"Se–Se": [2.37], "Pd–Se": [2.43, 2.44]}, "band_gap_eV": {"HSE06": 2.21, "screened hybrid": 2.8, "r²SCAN+rVV10": 1.61, "rev-vdW-DF2": 1.39, "r²SCAN+rVV10 with spin–orbit coupling": 1.6, "G₀W₀ from r²SCAN, on HSE06's structure": 2.54}, "valence_band_from_the_vacuum_eV": {"HSE06": -5.97, "screened hybrid": -6.3, "r²SCAN+rVV10": -5.61, "rev-vdW-DF2": -5.6, "r²SCAN+rVV10 with spin–orbit coupling": -5.61}, "static_screening_length_in_r²SCAN+rVV10_Å": 28.5, "formation_energy_eV_per_formula_unit": {"HSE06": -1.3, "r²SCAN+rVV10": -0.51, "rev-vdW-DF2": -0.38}}, "formation_energy_when_neutral_eV": {"caution": "Some of these results are doubtful; see the notes after them.", "from hcp Ti and solid Se (P3_121)": {"HSE06": 0.27, "r²SCAN+rVV10": -0.15, "rev-vdW-DF2": -0.18, "r²SCAN+rVV10 in the large cell": -0.23}, "on the two limits": "They are lower bounds, since a guest's own compounds with the host's elements may form first, which can raise them by several eV.", "Se-rich, with Ti from hcp Ti": {"HSE06": 0.27, "r²SCAN+rVV10": -0.15, "rev-vdW-DF2": -0.18}, "Pd-rich, with Ti from hcp Ti": {"HSE06": -0.38, "r²SCAN+rVV10": -0.4, "rev-vdW-DF2": -0.37}, "notes_on_the_results": {"caution": ["The defect bends or strains the whole cell, so its energies depend on the cell's size, and a substrate would change them."]}}, "charge_with_the_Fermi_level_at_mid_gap": {"HSE06": "0", "screened hybrid": "0", "r²SCAN+rVV10": "0", "rev-vdW-DF2": "0"}, "charges_stable_within_the_gap": {"HSE06": [0, -1], "screened hybrid": [1, 0, -1]}, "charge_transition_levels": [{"transition": "(+1/0)", "from_the_vacuum_eV": {"HSE06": -6.18, "screened hybrid": -6.15}, "above_the_valence_band_eV": {"HSE06": -0.2, "screened hybrid": 0.15}, "below_the_conduction_band_eV": {"HSE06": 2.42, "screened hybrid": 2.65}}, {"transition": "(0/-1)", "caution": "Some of these results are doubtful; see the notes after them.", "from_the_vacuum_eV": {"HSE06": -4.29, "screened hybrid": -4.34, "r²SCAN+rVV10": -4.27, "rev-vdW-DF2": -4.35, "r²SCAN+rVV10 with spin–orbit coupling": -4.26, "r²SCAN+rVV10 in the large cell": -4.28}, "above_the_valence_band_eV": {"HSE06": 1.68, "screened hybrid": 1.96, "r²SCAN+rVV10": 1.34, "rev-vdW-DF2": 1.25, "r²SCAN+rVV10 with spin–orbit coupling": 1.34, "r²SCAN+rVV10 in the large cell": 1.34}, "below_the_conduction_band_eV": {"HSE06": 0.53, "screened hybrid": 0.84, "r²SCAN+rVV10": 0.27, "rev-vdW-DF2": 0.14, "r²SCAN+rVV10 with spin–orbit coupling": 0.26, "r²SCAN+rVV10 in the large cell": 0.27}, "notes_on_the_results": {"caution": ["At the charge -1 the same atoms were 0.2 eV lower as another defect, in HSE06, which isn't counted."]}}], "agreement_of_the_methods": "HSE06, r²SCAN+rVV10 and rev-vdW-DF2 disagree on the sign of the formation energy from the elements, and span 0.45 eV, or 167% of the largest. HSE06, screened hybrid, r²SCAN+rVV10 and rev-vdW-DF2 agree on its charge at mid-gap. From the vacuum, the 2 functionals' (+1/0) levels span 0.03 eV, or 1% of HSE06's gap. From the vacuum, the 4 functionals' (0/-1) levels span 0.08 eV, or 4% of HSE06's gap.", "states": [{"charge": 1, "method": "HSE06", "net_spin_μB": 1, "structure": "One Se lies 0.88 Å beyond the sheet's outer plane of atoms, in a hollow, with 1 Ti at 2.38 Å and 2 Pd at 2.43 and 2.46 Å. One Pd lies 0.07 Å along the normal and 1.15 Å sideways from a site of Pd, with 4 Se at 2.43, 2.45, 2.47 and 2.51 Å and 1 Ti at 3.01 Å. One Se lies 0.94 Å along the normal and 1.30 Å sideways from a site of Pd, with 1 Ti at 2.35 Å and 2 Pd at 2.49 and 2.51 Å. One Ti lies 0.45 Å inwards and 0.88 Å sideways from a site of Se, with 4 Se at 2.35 (×2), 2.38 and 2.90 Å and 4 Pd at 2.88 (×2), 3.01 and 3.04 Å. A site of Se is empty, and around it Pd–Se is 3.91 Å, against 3.60 Å in the perfect sheet. A site of Se is empty, and around it Pd–Se is 2.70 Å, against 3.60 Å in the perfect sheet. Of the host's atoms, these have drawn together: Pd–Se from 3.60 to 2.70 Å. The sheet bends by 0.7 Å across the cell.", "largest_moments_μB": ["Se 0.44", "Se 0.09", "Se 0.08", "Pd 0.07"], "Bader_charges_e": ["Se -0.49", "Pd +0.13", "Se -0.43", "Ti +1.64"], "one_electron_levels_in_the_gap_eV": {"HSE06": ["1.27: up, empty, 46% on Se, 43% on Pd, 11% on Ti", "1.79: up, empty, 52% on Se, 33% on Pd, 15% on Ti", "1.89: up, empty, 55% on Se, 37% on Pd, 8% on Ti", "2.00: up, empty, 57% on Se, 35% on Pd, 7% on Ti", "0.37: down, empty, 72% on Se, 27% on Pd", "1.34: down, empty, 47% on Se, 40% on Pd, 13% on Ti", "1.80: down, empty, 52% on Se, 32% on Pd, 16% on Ti", "1.93: down, empty, 56% on Se, 37% on Pd, 7% on Ti", "2.00: down, empty, 57% on Se, 36% on Pd, 7% on Ti"]}, "charge_correction_eV": 0.61, "nearest_atoms": ["Se -1.14 1.47 1.19", "Pd 0.79 0.87 -0.15", "Se -0.10 -1.22 -1.22", "Ti -1.98 -0.29 -0.17", "Se 0.79 -3.83 0.33", "Pd 3.40 -3.30 -0.08", "Se 1.49 3.17 -0.72", "Se -3.01 0.79 -1.98", "Pd -1.45 -3.11 -0.33", "Se 3.07 0.53 -0.98", "Pd -2.39 2.69 -0.54", "Pd -4.83 -0.13 -0.59", "Se -3.86 -2.41 -0.81", "Se 4.06 -0.97 0.58", "Se -1.62 4.75 0.54", "Se 3.03 -5.53 -0.97", "Pd 3.73 2.64 0.04", "Pd 0.71 5.39 0.07"]}, {"charge": 0, "method": "HSE06", "net_spin_μB": 0, "structure": "One Se lies 0.89 Å beyond the sheet's outer plane of atoms, in a hollow, with 1 Ti at 2.39 Å and 2 Pd at 2.43 and 2.46 Å. One Pd lies 0.06 Å along the normal and 1.15 Å sideways from a site of Pd, with 4 Se at 2.44 (×2), 2.47 and 2.51 Å and 1 Ti at 3.00 Å. One Se lies 0.93 Å along the normal and 1.30 Å sideways from a site of Pd, with 1 Ti at 2.34 Å and 2 Pd at 2.47 and 2.51 Å. One Ti lies 0.44 Å inwards and 0.83 Å sideways from a site of Se, with 4 Se at 2.34, 2.36, 2.39 and 2.88 Å and 4 Pd at 2.81, 2.90, 3.00 and 3.07 Å. A site of Se is empty, and around it Pd–Se is 3.88 Å, against 3.60 Å in the perfect sheet. A site of Se is empty, and around it Pd–Se is 2.66 Å, against 3.60 Å in the perfect sheet. Of the host's atoms, these have drawn together: Pd–Se from 3.60 to 2.66 Å. The sheet bends by 0.8 Å across the cell.", "Bader_charges_e": ["Se -0.51", "Pd +0.13", "Se -0.42", "Ti +1.64"], "one_electron_levels_in_the_gap_eV": {"HSE06": ["0.03: filled, 68% on Se, 32% on Pd", "1.48: empty, 46% on Se, 41% on Pd, 14% on Ti", "1.82: empty, 52% on Se, 32% on Pd, 16% on Ti", "1.97: empty, 57% on Se, 36% on Pd, 7% on Ti", "2.06: empty, 56% on Se, 41% on Pd"], "r²SCAN+rVV10 with spin–orbit coupling": ["0.04 (×2): filled", "0.95 (×2): empty", "1.21 (×2): empty", "1.35 (×2): empty"]}, "nearest_atoms": ["Se -1.16 1.45 1.20", "Pd 0.78 0.89 -0.16", "Se -0.06 -1.23 -1.20", "Ti -1.97 -0.33 -0.18", "Se 0.79 -3.80 0.47", "Pd 3.34 -3.32 -0.10", "Se 1.46 3.20 -0.72", "Se -2.99 0.79 -1.98", "Pd -1.44 -3.08 -0.32", "Se 3.05 0.56 -0.99", "Pd -2.38 2.70 -0.53", "Se -3.86 -2.39 -0.84", "Pd -4.83 -0.12 -0.61", "Se 4.03 -0.97 0.54", "Se -1.62 4.75 0.56", "Se 2.97 -5.51 -0.98", "Pd 3.71 2.66 0.03", "Pd 0.71 5.41 0.10"]}, {"charge": -1, "method": "HSE06", "net_spin_μB": 1, "structure": "One Se lies 0.87 Å beyond the sheet's outer plane of atoms, in a hollow, with 1 Ti at 2.41 Å and 2 Pd at 2.42 and 2.46 Å. One Pd lies 0.05 Å along the normal and 1.16 Å sideways from a site of Pd, with 4 Se at 2.42, 2.44, 2.47 and 2.51 Å and 1 Ti at 3.03 Å. One Se lies 0.94 Å along the normal and 1.30 Å sideways from a site of Pd, with 1 Ti at 2.33 Å and 2 Pd at 2.48 and 2.51 Å. One Ti lies 0.49 Å inwards and 0.85 Å sideways from a site of Se, with 4 Se at 2.33, 2.35, 2.41 and 2.78 Å and 4 Pd at 2.88, 2.91, 3.03 and 3.08 Å. A site of Se is empty, and around it Pd–Se is 3.91 Å, against 3.60 Å in the perfect sheet. A site of Se is empty, and around it Pd–Se is 2.61 Å, against 3.60 Å in the perfect sheet. Of the host's atoms, these have drawn together: Pd–Se from 3.60 to 2.61 Å. The sheet bends by 0.9 Å across the cell.", "largest_moments_μB": ["Ti 0.33", "Pd 0.20", "Pd 0.18", "Se 0.09", "Se 0.06"], "Bader_charges_e": ["Se -0.54", "Pd +0.14", "Se -0.47", "Ti +1.61"], "one_electron_levels_in_the_gap_eV": {"HSE06": ["0.06: up, filled, 67% on Se, 33% on Pd", "0.19: up, filled, 71% on Se, 27% on Pd", "1.05: up, filled, 43% on Se, 36% on Pd, 21% on Ti", "1.92: up, empty, 54% on Se, 34% on Pd, 12% on Ti", "2.17: up, empty, 58% on Se, 40% on Pd", "0.06: down, filled, 66% on Se, 33% on Pd", "0.24: down, filled, 71% on Se, 28% on Pd", "1.86: down, empty, 48% on Se, 46% on Pd, 7% on Ti", "1.99: down, empty, 55% on Se, 33% on Pd, 11% on Ti", "2.19: down, empty, 58% on Se, 40% on Pd"], "r²SCAN+rVV10 with spin–orbit coupling": ["0.07 (×2): filled", "0.16: filled", "0.20: filled", "0.92: filled", "1.23: empty", "1.28: empty", "1.32: empty"]}, "charge_correction_eV": 0.68, "nearest_atoms": ["Se -1.18 1.47 1.11", "Pd 0.78 0.90 -0.18", "Se -0.05 -1.24 -1.21", "Ti -1.98 -0.33 -0.28", "Se 0.87 -3.81 0.55", "Pd 3.37 -3.33 0.00", "Se 1.48 3.20 -0.73", "Se -3.00 0.79 -2.08", "Pd -1.38 -3.14 -0.32", "Se 3.07 0.55 -0.97", "Pd -2.40 2.71 -0.64", "Se -3.79 -2.37 -0.81", "Pd -4.86 -0.13 -0.71", "Se 4.04 -0.96 0.59", "Se -1.62 4.74 0.48", "Se 2.95 -5.50 -0.89", "Pd 3.71 2.66 0.04", "Pd 0.71 5.40 0.07"]}], "lowest_neutral_shapes_of_the_search": [{"method": "r²SCAN+rVV10, roughly, in the small cell", "above_the_lowest_eV": 0.0, "net_spin_μB": 0, "structure": "One Se lies 0.92 Å beyond the sheet's outer plane of atoms, in a hollow, with 1 Ti at 2.40 Å and 2 Pd at 2.43 and 2.48 Å. One Pd lies 0.05 Å along the normal and 1.15 Å sideways from a site of Pd, with 4 Se at 2.43, 2.45 and 2.49 (×2) Å and 1 Ti at 3.01 Å. One Se lies 0.94 Å along the normal and 1.28 Å sideways from a site of Pd, with 1 Ti at 2.36 Å and 2 Pd at 2.49 Å. One Ti lies 0.48 Å inwards and 0.83 Å sideways from a site of Se, with 4 Se at 2.37 (×2), 2.40 and 2.87 Å and 4 Pd at 2.77, 2.85, 3.01 and 3.07 Å. A site of Se is empty, and around it Pd–Se is 3.85 Å, against 3.58 Å in the perfect sheet. A site of Se is empty, and around it Pd–Se is 2.64 Å, against 3.58 Å in the perfect sheet. Of the host's atoms, these have drawn together: Pd–Se from 3.58 to 2.64 Å. The sheet bends by 0.8 Å across the cell."}, {"method": "r²SCAN+rVV10, roughly, in the small cell", "above_the_lowest_eV": 0.61, "net_spin_μB": 0, "structure": "One Se lies 0.77 Å beyond the sheet's outer plane of atoms, in a hollow, with 1 Ti at 2.42 Å and 2 Pd at 2.44 and 2.50 Å. One Pd lies 0.05 Å along the normal and 0.98 Å sideways from a site of Pd, with 4 Se at 2.44 (×2), 2.52 and 2.60 Å, 1 Ti at 2.82 Å and 1 Pd at 3.28 Å. One Ti lies 0.85 Å inwards and 0.25 Å sideways from a site of Se, with 4 Se at 2.42 (×2), 2.68 and 3.36 Å and 3 Pd at 2.42, 2.82 and 3.35 Å. A site of Se is empty, and around it Pd–Se is 3.80 Å, against 3.58 Å in the perfect sheet. The sheet bends by 0.5 Å across the cell."}, {"method": "r²SCAN+rVV10, roughly, in the small cell", "above_the_lowest_eV": 1.15, "net_spin_μB": 2, "structure": "One Se lies 0.72 Å outwards and 1.10 Å sideways from a site of Se, with 1 Ti at 2.41 Å and 2 Pd at 2.43 and 2.48 Å. From it, that site's other neighbours are 1 Se at 3.66 Å. One Pd lies 0.10 Å along the normal and 1.20 Å sideways from a site of Pd, with 4 Se at 2.42 (×2) and 2.49 (×2) Å, 1 Ti at 2.86 Å and 1 Pd at 3.22 Å. One Se lies 0.06 Å inwards and 1.06 Å sideways from a site of Se, with 1 Ti at 2.44 Å and 2 Pd at 2.49 and 2.97 Å. From it, that site's other neighbours are 1 Se at 3.07 Å. One Ti lies 0.69 Å inwards and 0.35 Å sideways from a site of Se, with 3 Se at 2.42 (×2) and 2.44 Å and 4 Pd at 2.62, 2.86, 3.30 and 3.57 Å. The sheet bends by 0.6 Å across the cell."}, {"method": "r²SCAN+rVV10, roughly, in the small cell", "above_the_lowest_eV": 1.31, "net_spin_μB": 0, "structure": "One Ti lies 0.31 Å inwards and 0.20 Å sideways from a site of Se, with 4 Pd at 2.38 (×2), 3.32 and 3.51 Å and 2 Se at 2.39 and 3.14 Å. The sheet bends by 0.3 Å across the cell."}], "run_times": ["r²SCAN+rVV10 single point in our DFT code (48 atoms): 26 s on 4 vCPUs (AMD EPYC).", "r²SCAN+rVV10 rough relaxations of the search, up to eight in turn, in our DFT code, 23 runs (48 atoms): 129 to 3,583 s each on 4 vCPUs (AMD EPYC 9755).", "relaxations with a learned potential, and not DFT (48 atoms): 8 s on one shared H100.", "r²SCAN+rVV10 single point in our DFT code, 5 runs (72 atoms): 30 to 148 s each on 16 vCPUs (AMD EPYC, AMD EPYC 9755).", "r²SCAN+rVV10 relaxation in our DFT code, 11 runs (72 atoms): 155 to 545 s each on 16 vCPUs (AMD EPYC 9755).", "HSE06 single point in our DFT code (72 atoms): 16 s on one H200.", "HSE06 relaxation in our DFT code, 9 runs (72 atoms): 17 to 31 s each on one H100.", "HSE06 search for a lower electronic state in our DFT code, 5 runs (72 atoms): 31 to 114 s each on one H100.", "screened hybrid single point in our DFT code (72 atoms): 26 s on one H200.", "screened hybrid single point with a search for a lower electronic state in our DFT code, 4 runs (72 atoms): 42 to 93 s each on one H100.", "rev-vdW-DF2 single point in our DFT code (72 atoms): 23 s on 16 vCPUs (AMD EPYC).", "rev-vdW-DF2 relaxation with a search for a lower electronic state in our DFT code, 4 runs (72 atoms): 144 to 368 s each on 16 vCPUs (AMD EPYC 9755).", "r²SCAN+rVV10 search for a lower electronic state in our DFT code, 3 runs (72 atoms): 405 to 674 s each on 16 vCPUs (AMD EPYC 9755).", "r²SCAN+rVV10 spin–orbit single point in our DFT code (72 atoms): 11 s on one H200.", "r²SCAN+rVV10 spin–orbit single point with a search for a lower electronic state in our DFT code, 3 runs (72 atoms): 17 to 29 s each on one H100.", "r²SCAN+rVV10 single point in our DFT code (180 atoms): 16 s on one H200.", "r²SCAN+rVV10 relaxation in our DFT code, 3 runs (180 atoms): 29 to 43 s each on one H100."]}